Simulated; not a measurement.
{"fragment": "HCO", "formula": "CHO", "face": "θ-CuAl₂(001)", "about": "Part of a network of reactions for the thermal atomic layer deposition of CuAl2 on itself. The slab was cut from the crystal at rev-vdW-DF2's lattice (a = 6.044, c = 4.870 Å), and is 7.1 Å thick, with its lowest 55% of atoms held and Al outermost. In rev-vdW-DF2 it had the lowest surface energy of 29 endings of 9 low-index faces that aren't polar, each in its smallest cell, at chemical potentials midway between those of the film's equilibria with its two neighbouring solids. In rev-vdW-DF2's tests of this slab with Cl, CO and an adatom, a finer k-mesh than the energies' moved an energy of adsorption by up to 0.07 eV (5.8%), a wider cell (where the site was the same) by 0.02 eV (1.8%), and more held layers by 0.10 eV (8.0%), where the percentages are of those energies' mean size. The film is taken to be this form of the crystal, though it may grow in another, or be amorphous.", "method": "Plane-wave PAW DFT. rev-vdW-DF2 made the structures and vibrations, from starts that learned potentials proposed, and r²SCAN+rVV10, optB88-vdW and RPBE are single points on those structures. optB88-vdW is close kin to rev-vdW-DF2, so their agreement shows little, and RPBE has no dispersion, so it binds large fragments too weakly. A star marks what is adsorbed. Each fragment is alone in its cell on a clean face, where a film that grows is crowded and rough. Energies are electronic, with no zero-point energy unless they say so. The slab is Al64Cu24, with its lowest 48 atoms held, in a cell of 1.46 nm² by 22.5 Å, with a dipole correction. Its k-mesh is 3×3 for structures and 3×3 for energies, which are extrapolated from a Gaussian smearing of 0.2 eV. Each energy had a search for lower electronic states. rev-vdW-DF2's also tested for a magnet, and the other methods have spin only where it found one. Free molecules and solids were relaxed in rev-vdW-DF2 too, in cells and meshes of their own, and each method has one cutoff for them and the slab. Atoms count as bonded within 1.22 times the sum of their covalent radii plus 0.1 Å, and hollows of different stacking aren't told apart. Wavenumbers are with the slab held still, so by the reduced mass the stretch of a bond to one of its atoms is too low, by up to about half where that atom is much the lighter.", "search": "The learned potential PET-MAD relaxed 40 starts, which were made by docking it at random sites. It then tried 16 changes to the lowest. Another learned potential relaxed 48 more starts. DFT relaxed 3 of the proposed structures.", "known_errors": ["Against 9 binding energies of H, O and small molecules on Ru, Rh and Ir, derived from measurements, the mean absolute error was 0.33 eV (29% of the mean size) in rev-vdW-DF2, 0.49 (43%) in r²SCAN+rVV10, 0.33 (29%) in optB88-vdW and 0.29 (25%) in RPBE. In rev-vdW-DF2, all of them were too strong. RPBE's error is mostly that of NH₃ and two alkanes, which it binds too weakly or not at all. In rev-vdW-DF2, 7 differences between them of over 0.2 eV (0.61 on average) were 25% off, and 100% had the right sign. So rev-vdW-DF2 missed our pass mark (0.2 eV and 25%, with differences under 50% off and 85% right in sign). Trends between faces are barely tested. No measured case had a halogen, a precursor or a large ligand, or was on Mo or a compound.", "A random 75 early fragments were searched again, about three times as hard and from another seed. In rev-vdW-DF2 that found a state over 0.1 eV lower (3% of a mean formation energy) in 6 of them, by at most 0.8 eV. The larger ones among them had had about 50 to 65 starts on PET-MAD, where later ones have 112."], "first_starts_that_became_something_else_on_PET-MAD": {"CO* + H*": 5}, "formation_energy_eV": {"reaction": "CH4(g) + H2O(g) → HCO* + 2.5 H2(g)", "rev-vdW-DF2": 0.56, "r²SCAN+rVV10": 0.71, "optB88-vdW": 0.39, "RPBE": 1.11, "range": "0.72 eV, 104% of their mean size (0.32 eV without RPBE)", "signs": "agree"}, "in_rev-vdW-DF2": {"bonded": "C to 2 Al; O to 1 Al", "bonds_to_the_slab_Å": {"C1–Al(s)": [2.04, 2.04], "O3–Al(s)": [1.77]}, "own_bonds_Å": {"C1–H2": 1.1, "C1–O3": 1.41}, "bader_charge_e": -1.99, "bader_charges_e": {"C1": -0.73, "H2": 0.02, "O3": -1.29}, "work_function_eV": {"clean": 4.06, "with_it": 4.26}, "largest_move_of_a_slab_atom_Å": 0.32, "poses_and_their_eV_above_it_on_the_structures_mesh": [["C to 2 Al; O to 1 Al", 0.0], ["C to 2 Al; O to 2 Al", 0.19], ["C to 2 Al; O to 1 Al", 0.28]], "structure_Å": "C1 0.00 0.00 1.44; H2 0.43 0.42 2.36; O3 -0.97 -0.98 1.72; Al(s) 1.37 -0.75 0.12; Al(s) -0.75 1.37 0.13; Al(s) -1.73 -1.73 0.31"}, "run_times": ["a search for a fragment's poses with the learned potential PET-MAD (91 atoms): 196 s on 16 vCPUs (AMD EPYC).", "relaxations with a learned potential, and not DFT (91 atoms): 9 s on one shared H100.", "rev-vdW-DF2 relaxation of a slab, 4 runs (88 to 91 atoms): 45 to 109 s each on 16 vCPUs (AMD EPYC).", "rev-vdW-DF2 single point on a slab, with a search for lower electronic states, 3 runs (88 to 91 atoms): 23 to 246 s each on 16 vCPUs (AMD EPYC).", "r²SCAN+rVV10 single point on a slab, with a search for lower electronic states, 2 runs (88 to 91 atoms): 96 to 111 s each on 16 vCPUs (AMD EPYC).", "optB88-vdW single point on a slab, with a search for lower electronic states, 2 runs (88 to 91 atoms): 29 to 39 s each on 16 vCPUs (AMD EPYC).", "RPBE single point on a slab, with a search for lower electronic states, 2 runs (88 to 91 atoms): 28 to 44 s each on 16 vCPUs (AMD EPYC).", "rev-vdW-DF2 force constants of an adsorbate by finite differences in the DFT code (91 atoms): 337 s on 16 vCPUs (AMD EPYC)."]}